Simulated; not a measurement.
{"formula": "CaY2S4", "space_group": "Cmcm", "property": "spin–orbit splittings at the band edges", "method": {"name": "r²SCAN with spin–orbit coupling", "program": "dft", "known_error": "In our tests on 11 semiconductors with no atom heavier than tellurium, r²SCAN's split-off energies were typically 5% under the measured ones (in Carrier and Wei, arXiv:cond-mat/0403409), while its gaps are usually too narrow, and its spin splittings have had only one test against measurement (Sakano et al., arXiv:1205.3005)."}, "notes": ["The bands, and so the gap, were made self-consistent with spin–orbit coupling, with no atom moved.", "The crystal has an inversion, which with time reversal keeps every level twofold, so no band's spins are split.", "Coordinates of k are in the reciprocal axes of the conventional cell.", "The remaining notes are on the crystal's structure and ground state.", "The gap in r²SCAN is typically 20 to 30% too narrow, by our tests."], "caution": "The crystal's structure or ground state is in some doubt; see the notes after the results.", "values": {"r²SCAN_gap_without_the_coupling_eV": 1.7, "r²SCAN_gap_with_the_coupling_eV": 1.7, "valence_top_at": "Γ", "conduction_bottom_at": "zone-boundary point k = (0, 1, 0)", "valence_spin_splitting_meV": 0, "valence_spin_splitting_coefficient_α_eV_Å": 0, "conduction_spin_splitting_meV": 0, "conduction_spin_splitting_coefficient_α_eV_Å": 0}, "structure": {"cell": {"a": 3.897, "b": 12.9, "c": 13.263}, "sites": [["Ca", "4c", 0, 0.1137, 0.25], ["Y", "8f", 0, 0.3662, 0.0715], ["S", "4a", 0, 0, 0], ["S", "4c", 0, 0.4611, 0.25], ["S", "8f", 0, 0.2727, 0.6177]], "relaxed_in": "r²SCAN", "starting_structure": "a calculated one from the Alexandria database"}, "ground_state": {"method": "r²SCAN", "program": "dft", "energy_above_hull_meV_per_atom": 15, "magnetic_order": "none"}, "notes_on_the_results": {"notes": ["Without the coupling, neither edge is a threefold level that lies clear of the other bands, so no split-off energy is given.", "The remaining notes are on the crystal's structure and ground state.", "The crystal lies 15 meV per atom above another structure of this formula, one from the Materials Project in space group Pnma."]}, "run_times": {"this_property": ["r²SCAN+SOC single point with band energies (14 atoms, 40 k-points, with a search for the band edges over many further k-points): 12 s on 16 vCPUs (AMD EPYC)."]}}